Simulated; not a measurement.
{"formula": "RbNdW2O8", "space_group": "C2/c", "property": "phonon spectrum", "method": {"name": "harmonic phonons by finite displacements in r²SCAN", "program": "Our DFT code for the forces and phonopy 4.13 for the interpolation, with our own scripts for the force constants and sums", "known_error": "In our tests of r²SCAN on insulators without moments, the highest optical frequency at Γ, without any longitudinal shift, was typically 1.3% from the measured one (91 crystals) and the entropy at 298 K 1.2% (62), with nine in ten within about 6 and 4%, but one soft polar mode was 30% too low."}, "notes": ["The force constants are from frozen waves at 6 distinct wavevectors, on a superlattice that is at least 15 Å across.", "The LO–TO splitting is from Born charges and ε∞ found by perturbation theory in our DFT code with r²SCAN.", "The optical frequencies at Γ are without the shift of the longitudinal modes.", "The sums over the modes are given whether or not the crystal survives to each temperature, and leave out anharmonicity and thermal expansion.", "The sums also lack the part of the 4f electrons that are held in the core.", "An instability between the calculated wavevectors could be missed, as could a weak one to a uniform strain.", "The Debye temperature is that of a Debye spectrum with the same mean frequency, and can lie far from the usual one, which rests on the sound waves.", "The dispersion's lines are in the reciprocal axes of the conventional cell, and run from Γ up to the wave that doubles the primitive cell. A point with * is interpolated, which is least sure for the lowest branches, and can make a real mode imaginary. At ζ = 0 the longitudinal modes have their shift for that direction.", "Wavevectors q are in the reciprocal axes of the conventional cell. After ≡ comes the shortest equivalent one.", "Our tests of these vibrations against measurement had no crystal with a partly filled 4f shell in the core.", "The values leave out spin–orbit coupling.", "The remaining notes are on the crystal's structure and ground state.", "Nd is calculated as trivalent, with its 4f electrons held in the core, so their moment and levels are left out. Its PAW file is pslibrary's, regenerated with an added f projector that was set by agreement with VASP.", "The gap in r²SCAN is usually too narrow, but the 4f levels that are left out, above all Pr's and Tb's, can really lie inside a wide gap, and make the real one narrower still.", "The ground state's values with spin–orbit coupling are our DFT code's without it, plus the changes that VASP finds in r²SCAN, since our DFT code can't add it with our PAW files that hold 4f electrons in the core."], "values": {"has_imaginary_modes": false, "highest_frequency_cm-1": 947, "optical_frequencies_at_gamma_cm-1": [73, 81, 81, 85, 86, 93, 94, 94, 95, 111, 115, 119, 126, 130, 130, 147, 152, 164, 171, 177, 183, 187, 192, 202, 210, 218, 235, 250, 259, 267, 272, 279, 292, 296, 310, 312, 321, 340, 342, 345, 363, 369, 373, 394, 398, 408, 409, 425, 430, 437, 447, 522, 525, 602, 617, 674, 674, 736, 739, 745, 755, 764, 775, 808, 829, 877, 900, 927, 940], "highest_longitudinal_frequency_at_gamma_cm-1": 942, "frequencies_at_zone_boundary_cm-1": {"q = (1/2, 1/2, 0)": [47, 53, 61, 76, 81, 85, 87, 90, 91, 94, 100, 103, 107, 118, 120, 132, 134, 136, 152, 160, 166, 166, 171, 177, 182, 188, 195, 204, 233, 235, 245, 264, 267, 269, 291, 294, 303, 312, 313, 321, 325, 333, 351, 367, 376, 389, 397, 402, 406, 419, 422, 428, 430, 451, 522, 526, 605, 673, 677, 681, 726, 743, 748, 763, 777, 785, 816, 844, 897, 908, 930, 947], "q = (1, 0, 0) ≡ (0, 1, 0)": [52, 57, 74, 78, 80, 84, 84, 89, 97, 98, 103, 105, 110, 125, 134, 135, 140, 142, 149, 158, 160, 166, 176, 178, 180, 184, 194, 208, 235, 246, 247, 255, 261, 282, 291, 298, 305, 310, 316, 319, 333, 344, 345, 371, 376, 376, 390, 396, 405, 422, 422, 425, 430, 437, 523, 525, 617, 620, 665, 701, 713, 729, 741, 760, 786, 800, 811, 869, 882, 919, 942, 942], "q = (1/2, 1/2, 1/2)": [53, 61, 66, 66, 77, 84, 85, 89, 90, 93, 98, 105, 109, 115, 123, 128, 130, 137, 141, 149, 161, 172, 181, 183, 195, 208, 209, 213, 228, 230, 246, 252, 263, 264, 280, 281, 287, 296, 313, 340, 346, 346, 365, 369, 382, 383, 400, 400, 407, 412, 413, 420, 442, 444, 522, 524, 608, 615, 677, 681, 724, 734, 755, 764, 800, 802, 828, 864, 905, 914, 922, 931], "q = (0, 0, 1/2)": [67, 67, 69, 69, 79, 79, 82, 82, 92, 92, 101, 101, 107, 107, 117, 117, 135, 135, 158, 158, 166, 166, 170, 170, 195, 195, 215, 215, 224, 224, 244, 244, 264, 264, 276, 276, 291, 291, 324, 324, 342, 342, 362, 362, 393, 393, 400, 400, 412, 412, 423, 423, 437, 437, 524, 524, 642, 642, 696, 696, 723, 723, 758, 758, 796, 796, 835, 835, 904, 904, 926, 926], "q = (1, 0, 1/2)": [68, 68, 73, 73, 84, 84, 89, 89, 91, 91, 105, 105, 110, 110, 115, 115, 132, 132, 145, 145, 168, 168, 188, 188, 201, 201, 208, 208, 219, 219, 257, 257, 264, 264, 284, 284, 302, 302, 323, 323, 330, 330, 369, 369, 387, 387, 403, 403, 412, 412, 423, 423, 445, 445, 527, 527, 605, 605, 674, 674, 730, 730, 764, 764, 795, 795, 845, 845, 909, 909, 935, 935]}, "dispersion_cm-1": {"(ζ, 0, 0)": {"ζ = 0": [0, 0, 0, 73, 81, 81, 85, 86, 93, 94, 94, 95, 111, 115, 119, 126, 130, 147, 149, 158, 164, 171, 177, 184, 187, 192, 202, 210, 218, 235, 250, 260, 267, 272, 279, 292, 296, 311, 312, 321, 341, 342, 345, 363, 369, 391, 394, 398, 408, 424, 430, 437, 443, 447, 522, 525, 617, 674, 674, 682, 739, 739, 745, 755, 775, 794, 808, 829, 900, 918, 927, 940], "ζ = 1/2*": [48, 55, 67, 74, 78, 82, 88, 89, 90, 95, 99, 106, 108, 117, 118, 120, 147, 147, 149, 149, 159, 171, 174, 180, 180, 189, 194, 202, 232, 237, 246, 261, 266, 271, 292, 296, 303, 310, 315, 318, 329, 330, 349, 367, 377, 385, 401, 403, 408, 423, 424, 429, 437, 440, 524, 525, 619, 652, 673, 692, 730, 730, 743, 768, 775, 790, 816, 844, 892, 919, 929, 946], "ζ = 1": [52, 57, 74, 78, 80, 84, 84, 89, 97, 98, 103, 105, 110, 125, 134, 135, 140, 142, 149, 158, 160, 166, 176, 178, 180, 184, 194, 208, 235, 246, 247, 255, 261, 282, 291, 298, 305, 310, 316, 319, 333, 344, 345, 371, 376, 376, 390, 396, 405, 422, 422, 425, 430, 437, 523, 525, 617, 620, 665, 701, 713, 729, 741, 760, 786, 800, 811, 869, 882, 919, 942, 942]}, "(0, ζ, 0)": {"ζ = 0": [0, 0, 0, 73, 81, 81, 85, 86, 93, 94, 94, 95, 112, 115, 119, 126, 130, 136, 147, 152, 164, 171, 177, 183, 192, 202, 210, 218, 226, 235, 250, 259, 267, 272, 282, 292, 296, 311, 312, 323, 340, 342, 345, 365, 369, 373, 395, 398, 408, 409, 425, 430, 437, 478, 522, 525, 602, 670, 674, 674, 736, 739, 745, 764, 775, 797, 808, 859, 877, 900, 940, 942], "ζ = 1/2*": [35, 39, 67, 76, 76, 82, 86, 87, 89, 94, 102, 103, 109, 118, 120, 129, 137, 137, 146, 155, 167, 171, 173, 178, 190, 194, 208, 208, 228, 243, 249, 257, 268, 272, 290, 291, 297, 311, 313, 329, 335, 342, 346, 369, 370, 377, 391, 396, 406, 417, 425, 426, 433, 457, 522, 524, 608, 637, 672, 693, 728, 736, 744, 762, 779, 798, 809, 864, 879, 909, 940, 942], "ζ = 1": [52, 57, 74, 78, 80, 84, 84, 89, 97, 98, 103, 105, 110, 125, 134, 135, 140, 142, 149, 158, 160, 166, 176, 178, 180, 184, 194, 208, 235, 246, 247, 255, 261, 282, 291, 298, 305, 310, 316, 319, 333, 344, 345, 371, 376, 376, 390, 396, 405, 422, 422, 425, 430, 437, 523, 525, 617, 620, 665, 701, 713, 729, 741, 760, 786, 800, 811, 869, 882, 919, 942, 942]}, "(0, 0, ζ)": {"ζ = 0": [0, 0, 0, 73, 81, 81, 85, 86, 93, 94, 94, 97, 111, 115, 119, 126, 130, 137, 147, 157, 164, 171, 177, 187, 187, 192, 202, 210, 218, 235, 250, 267, 269, 272, 279, 292, 296, 312, 314, 321, 340, 342, 345, 363, 369, 394, 398, 403, 408, 420, 430, 434, 437, 447, 522, 525, 617, 669, 674, 674, 739, 745, 745, 755, 775, 808, 814, 829, 900, 900, 927, 940], "ζ = 1/4*": [37, 40, 63, 73, 76, 84, 85, 85, 90, 91, 96, 99, 103, 110, 116, 117, 128, 142, 155, 160, 163, 173, 175, 179, 181, 200, 206, 209, 223, 235, 243, 254, 269, 278, 279, 283, 290, 292, 320, 323, 340, 345, 352, 367, 374, 397, 398, 404, 411, 417, 424, 429, 437, 441, 523, 524, 624, 660, 681, 687, 722, 745, 753, 756, 784, 804, 823, 832, 895, 913, 921, 936], "ζ = 1/2": [67, 67, 69, 69, 79, 79, 82, 82, 92, 92, 101, 101, 107, 107, 117, 117, 135, 135, 158, 158, 166, 166, 170, 170, 195, 195, 215, 215, 224, 224, 244, 244, 264, 264, 276, 276, 291, 291, 324, 324, 342, 342, 362, 362, 393, 393, 400, 400, 412, 412, 423, 423, 437, 437, 524, 524, 642, 642, 696, 696, 723, 723, 758, 758, 796, 796, 835, 835, 904, 904, 926, 926]}}, "density_of_states": {"bin_width_cm-1": 50, "percent_of_modes": [1, 14, 11, 10, 7, 9, 7, 6, 10, 0, 3, 0, 2, 3, 4, 4, 3, 2, 4]}, "mean_frequency_cm-1": 360, "mean_frequency_by_element_cm-1": {"Rb": 91, "Nd": 142, "W": 201, "O": 460}, "debye_temperature_of_the_mean_frequency_K": 690, "widest_gap_cm-1": 72, "branch_groups": [{"branches": 54, "range_cm-1": [0, 478], "kinetic_energy_percent": {"O": 57, "W": 20, "Nd": 11, "Rb": 11}}, {"branches": 2, "range_cm-1": [522, 528], "kinetic_energy_percent": {"O": 100}}, {"branches": 16, "range_cm-1": [600, 947], "kinetic_energy_percent": {"O": 94}}], "zero_point_energy_meV_per_atom": 66.9, "vibrational_free_energy_meV_per_atom": {"50 K": 67, "100 K": 64, "200 K": 53, "298 K": 34, "600 K": -61, "1000 K": -241}, "vibrational_entropy_J_per_K_mol_atoms": {"50 K": 2.1, "100 K": 6.6, "200 K": 15.2, "298 K": 22.1, "600 K": 36.9, "1000 K": 49.0}, "isochoric_heat_capacity_J_per_K_mol_atoms": {"50 K": 4.2, "100 K": 9.3, "200 K": 15.5, "298 K": 18.9, "600 K": 22.9, "1000 K": 24.1}, "isochoric_specific_heat_at_298_K_J_per_g_K": 0.313, "mean_on_site_force_constant_N_per_m": {"Rb": 45, "Nd": 205, "W": 828, "O": 255}, "rms_displacement_along_one_axis_at_298_K_Å": {"Rb": 0.111, "Nd": 0.068, "W": 0.065, "O": 0.09}, "rms_displacement_along_one_axis_at_0_K_Å": {"Rb": 0.048, "Nd": 0.031, "W": 0.028, "O": 0.057}, "rms_displacement_by_axis_at_298_K_Å": {"Rb": {"a": 0.114, "b": 0.112, "c": 0.111}, "Nd": {"a": 0.073, "b": 0.064, "c": 0.069}, "W": {"a": 0.068, "b": 0.066, "c": 0.069}, "O": {"a": 0.093, "b": 0.09, "c": 0.093}}}, "structure": {"cell": {"a": 10.822, "b": 10.681, "c": 7.685, "beta": 130.58}, "sites": [["Rb", "4e", 0, 0.1974, 0.25], ["Nd", "4e", 0, 0.7729, 0.25], ["W", "8f", 0.1921, 0.4992, 0.7325], ["O", "8f", 0.0249, 0.3947, 0.9757], ["O", "8f", 0.132, 0.0751, 0.6926], ["O", "8f", 0.1869, 0.4302, 0.4366], ["O", "8f", 0.2326, 0.1563, 0.137]], "relaxed_in": "r²SCAN", "starting_structure": "a calculated one from the Materials Project"}, "ground_state": {"method": "r²SCAN", "program": "our DFT code", "energy_above_hull_meV_per_atom": 0, "magnetic_order_without_4f_moments": "none"}, "notes_on_the_results": {"notes": ["The zone's boundary is listed only where a wave doubles the cell. The softest mode there has 51% of its kinetic energy on W, 19% on Rb, 16% on O and 13% on Nd. Rb moves furthest."]}, "run_times": {"this_property": ["Our DFT code, r²SCAN single point (24 atoms, 4×4×4 k-mesh): 33 s on 4 vCPUs (AMD EPYC).", "Our DFT code, r²SCAN single point, 167 runs: from 12 s (24 atoms, 4×4×4 k-mesh) to 53 s (48 atoms, 32 k-points) on 16 vCPUs, summing to 1.7 h.", "Our DFT code, r²SCAN DFPT permittivity and Born charges with their ground state (24 atoms, 3×3×3 k-mesh, 4×4×4 k-mesh for the field's response in a reduced basis): 3.4 min on 16 vCPUs (AMD EPYC).", "phonopy, phonon spectrum and thermal properties from given force constants (24 atoms): 8 s on 4 vCPUs (AMD EPYC).", "phonopy, phonon density of states from given force constants (24 atoms): 4 s on 4 vCPUs (AMD EPYC).", "phonopy, phonon dispersion from given force constants (24 atoms): 2 s on 4 vCPUs (AMD EPYC).", "Together these used 29 vCPU-hours."]}}